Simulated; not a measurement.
{"formula": "Zr3Pd3Bi4", "space_group": "I-43d", "property": "relaxed structure and formation energy", "method": {"name": "r²SCAN", "program": "dft", "known_error": "On compounds other than oxides and halides in our tests, it missed measured formation enthalpies by 0.06 eV per atom and volumes by 1.6% on average. Its competing phases and elements may have used any of our builds. Put on one zero, their energies agreed within 0.13 meV per atom in nine of ten, but about one magnetic run in fifty ended in another state."}, "notes": ["A learned potential took the relaxation's first steps, and DFT finished it. No distortion of lower symmetry was looked for, except any that an order of spins or orbitals brings, so the crystal may be unstable against one.", "The values with spin–orbit coupling rest on a further run, with no atom moved. All the others leave it out. In our tests on four compounds of Pb, formation energies lay 0.12 eV per atom below measured enthalpies on average without the coupling, and 0.03 below with it.", "The hull is built from a list of measured and predicted phases of these elements, in the same method. Most of those were relaxed by a learned potential and then loosely by DFT, which in a few left the potential's cell as it was.", "In our tests the cohesive energies of 22 transition metals missed by 0.4 eV per atom on average, and a compound carries its elements' errors in proportion.", "Without spin–orbit coupling, which lowers free atoms of Tl, Pb, Bi and Po, the cohesive energy is too high.", "The formation energy is relative to ω-Zr (lower in r²SCAN than its usual form), fcc Pd (ferromagnetic in r²SCAN, unlike the real metal; the moments lower that metal by about 10 meV per Pd atom) and rhombohedral Bi.", "Our list of phases has no other structure of this formula, so none was compared.", "With spin–orbit coupling a gap in r²SCAN is usually too narrow, so it needn't be nearer the real one than the gap without."], "caution": "Some of these results are doubtful; see the notes after them.", "structure": {"cell": {"a": 9.62}, "sites": [["Zr", "12a", 0.375, 0, 0.25], ["Pd", "12b", 0.875, 0, 0.25], ["Bi", "16c", 0.0921, 0.0921, 0.0921]], "relaxed_in": "r²SCAN", "before_relaxation": {"source": "a calculated one from the Alexandria database", "space_group": "I-43d", "cell": {"a": 9.68}, "sites": [["Zr", "12a", 0.375, 0, 0.25], ["Pd", "12b", 0.875, 0, 0.25], ["Bi", "16c", 0.0937, 0.0937, 0.0937]]}}, "values": {"formation_energy_eV_per_atom": -0.486, "energy_above_hull_meV_per_atom": 85, "cohesive_energy_eV_per_atom": 4.34, "band_gap_eV": 0.65, "gap_is_direct": false, "least_direct_gap_eV": 0.86, "density_g_per_cm3": 10.66, "volume_Å3_per_atom": 22.26, "magnetic_order": "none", "formation_energy_with_spin_orbit_eV_per_atom": -0.436, "band_gap_with_spin_orbit_eV": 0.54, "least_direct_gap_with_spin_orbit_eV": 0.71, "dimensions_of_bonding": 3, "is_polar": false, "nearest_neighbours_Å": {"Pd–Bi": 2.73, "Zr–Pd": 2.95}, "neighbours": {"Zr": "4 Pd at 2.95 Å and 8 Bi (4 at 3.24 and 4 at 3.42 Å)", "Pd": "4 Bi at 2.73 Å and 4 Zr at 2.95 Å", "Bi": "3 Pd at 2.73 Å and 6 Zr (3 at 3.24 and 3 at 3.42 Å)"}, "shortest_distances_of_other_pairs_Å": {"Bi–Bi": 3.52}, "lowest_mixture_of_other_formulas": [{"formula": "Zr3Pd4Bi4", "space_group": "I-42m", "share_of_atoms": 0.825, "formation_energy_eV_per_atom": -0.601, "structure_is_from": "OQMD"}, {"formula": "ZrBi", "space_group": "Cmcm", "share_of_atoms": 0.1, "formation_energy_eV_per_atom": -0.477, "structure_is_from": "the Materials Project"}, {"formula": "ZrBi2", "space_group": "Pnnm", "share_of_atoms": 0.075, "formation_energy_eV_per_atom": -0.353, "structure_is_from": "the Materials Project"}], "energy_above_that_mixture_meV_per_atom": 85}, "notes_on_the_results": {"notes": ["With a gap as narrow as this crystal's, r²SCAN can put the wrong valley lowest, as it does in Ge.", "No moments survive from a start with parallel spins.", "The band gap is indirect, from a point near k = (0.54, 0, 0) to Γ. The least direct gap lies at a point near k = (0.54, 0, 0). Here k is in the reciprocal axes of the conventional cell.", "Spin–orbit coupling changes the gap by at most a third, and on average narrows the direct gaps by under a third of the least one, so the bands are taken not to be inverted by it. Its band edges weren't searched for again with spin–orbit coupling, so its gap with that may be too wide.", "Spin–orbit coupling narrows the gap in r²SCAN little, if at all. In our tests on such compounds of Pb, Bi or Po, that gap was typically 20 to 30% narrower than HSE06's, which may itself be too wide."]}, "run_times": {"relaxation_and_ground_state": ["The learned potential PET-MAD, first guess at the structure, which DFT may not use (20 atoms): 20 s on 4 vCPUs (Intel Xeon).", "r²SCAN single point, 4 runs (20 atoms): from 14 s (3×3×3 k-mesh) to 29 s (128 k-points) on 4 vCPUs (AMD EPYC), summing to 87 s.", "r²SCAN relaxation (20 atoms, 4×4×4 k-mesh, 3 steps): 9 s on 16 vCPUs (AMD EPYC).", "r²SCAN single point with band energies (20 atoms, 4×4×4 k-mesh, bands at 33 k-points): 18 s on 16 vCPUs (AMD EPYC).", "r²SCAN single point with band energies (20 atoms, 4×4×4 k-mesh, bands at 10 k-points): 34 s on 4 vCPUs (AMD EPYC).", "r²SCAN+SOC single point with band energies (20 atoms, 3×3×3 k-mesh, bands at 10 k-points): 25 s on 16 vCPUs (AMD EPYC).", "Together these used 23 vCPU-minutes."]}}